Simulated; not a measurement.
{"formula": "Ni20Al3B6", "space_group": "Fm-3m", "property": "phonon spectrum", "method": {"name": "harmonic phonons by finite displacements in r²SCAN", "program": "The DFT code for the forces and phonopy 4.13 for the interpolation, with our own scripts for the force constants and sums", "known_error": "In our tests on crystals that r²SCAN makes metals without moments, the entropy at 298 K was typically 2% from the measured one and at worst 13% too low (13 crystals), the highest optical frequency at Γ, without any longitudinal shift, typically 4% and at worst 14% (14), and the zone's boundary wasn't tested."}, "notes": ["The force constants are from frozen waves at 3 distinct wavevectors, on a superlattice that is at least 14 Å across.", "The electrons are smeared by 0.15 eV, which weakens any anomaly that comes from the Fermi surface.", "The sums over the modes are given whether or not the crystal survives to each temperature, and leave out anharmonicity, thermal expansion and the electrons' part.", "The k-points can move a metal's low modes far: in our tests a denser mesh raised one by half in one metal, and made a large imaginary one real in another.", "An instability that the Fermi surface causes between the calculated wavevectors could be missed, as could a weak one to a uniform strain.", "The Debye temperature is that of a Debye spectrum with the same mean frequency, and can lie far from the usual one, which rests on the sound waves.", "The dispersion's lines are in the reciprocal axes of the conventional cell, and run from Γ up to the wave that doubles the primitive cell. A point with * is interpolated, which is least sure for the lowest branches, and can make a real mode imaginary."], "values": {"has_imaginary_modes": false, "highest_frequency_cm-1": 585, "optical_frequencies_at_gamma_cm-1": [120, 120, 120, 133, 133, 133, 137, 137, 149, 149, 149, 171, 171, 171, 184, 184, 184, 186, 188, 188, 188, 189, 189, 191, 199, 199, 199, 212, 212, 212, 219, 219, 232, 232, 232, 232, 232, 232, 249, 260, 260, 260, 269, 276, 276, 276, 276, 276, 281, 281, 281, 288, 288, 288, 303, 305, 305, 305, 315, 315, 317, 317, 317, 341, 341, 341, 488, 488, 492, 492, 492, 530, 530, 530, 535, 557, 557, 557, 580, 580, 580, 581, 581, 581], "frequencies_at_zone_boundary_cm-1": {"L": [87, 87, 92, 92, 124, 126, 126, 130, 144, 144, 151, 151, 158, 161, 164, 167, 167, 174, 180, 180, 195, 195, 196, 196, 196, 198, 203, 208, 208, 210, 210, 211, 215, 222, 228, 228, 230, 230, 231, 232, 236, 236, 240, 250, 250, 260, 260, 261, 271, 271, 272, 272, 284, 285, 285, 286, 297, 297, 303, 306, 306, 311, 311, 318, 318, 320, 345, 345, 354, 487, 487, 495, 495, 513, 521, 542, 547, 547, 547, 555, 555, 566, 566, 573, 576, 576, 585], "X": [97, 97, 108, 108, 109, 117, 134, 134, 147, 147, 148, 148, 151, 160, 161, 163, 178, 184, 184, 189, 194, 195, 195, 196, 201, 203, 208, 212, 212, 215, 215, 217, 217, 217, 217, 228, 228, 229, 235, 237, 237, 240, 241, 246, 248, 248, 253, 259, 265, 265, 272, 272, 272, 283, 283, 291, 298, 298, 300, 300, 308, 308, 315, 315, 322, 324, 349, 349, 352, 483, 496, 496, 500, 503, 524, 532, 552, 552, 553, 560, 560, 566, 566, 569, 571, 571, 583]}, "dispersion_cm-1": {"(ζ, 0, 0)": {"ζ = 0": [0, 0, 0, 120, 120, 120, 133, 133, 133, 137, 137, 149, 149, 149, 171, 171, 171, 184, 184, 184, 186, 188, 188, 188, 189, 189, 191, 199, 199, 199, 212, 212, 212, 219, 219, 232, 232, 232, 232, 232, 232, 249, 260, 260, 260, 269, 276, 276, 276, 276, 276, 281, 281, 281, 288, 288, 288, 303, 305, 305, 305, 315, 315, 317, 317, 317, 341, 341, 341, 488, 488, 492, 492, 492, 530, 530, 530, 535, 557, 557, 557, 580, 580, 580, 581, 581, 581], "ζ = 1/2*": [57, 57, 105, 113, 119, 119, 125, 135, 135, 145, 148, 149, 149, 159, 159, 159, 164, 183, 183, 183, 187, 192, 193, 200, 200, 201, 201, 201, 204, 204, 209, 213, 218, 218, 227, 228, 228, 228, 234, 234, 234, 238, 255, 258, 258, 259, 264, 264, 268, 268, 278, 278, 284, 284, 287, 288, 291, 292, 302, 306, 306, 308, 316, 316, 320, 320, 346, 346, 348, 485, 491, 494, 494, 500, 529, 531, 540, 540, 555, 558, 558, 571, 571, 575, 580, 580, 582], "ζ = 1": [97, 97, 108, 108, 109, 117, 134, 134, 147, 147, 148, 148, 151, 160, 161, 163, 178, 184, 184, 189, 194, 195, 195, 196, 201, 203, 208, 212, 212, 215, 215, 217, 217, 217, 217, 228, 228, 229, 235, 237, 237, 240, 241, 246, 248, 248, 253, 259, 265, 265, 272, 272, 272, 283, 283, 291, 298, 298, 300, 300, 308, 308, 315, 315, 322, 324, 349, 349, 352, 483, 496, 496, 500, 503, 524, 532, 552, 552, 553, 560, 560, 566, 566, 569, 571, 571, 583]}, "(ζ, ζ, 0)": {"ζ = 0": [0, 0, 0, 120, 120, 120, 133, 133, 133, 137, 137, 149, 149, 149, 171, 171, 171, 184, 184, 184, 186, 188, 188, 188, 189, 189, 191, 199, 199, 199, 212, 212, 212, 219, 219, 232, 232, 232, 232, 232, 232, 249, 260, 260, 260, 269, 276, 276, 276, 276, 276, 281, 281, 281, 288, 288, 288, 303, 305, 305, 305, 315, 315, 317, 317, 317, 341, 341, 341, 488, 488, 492, 492, 492, 530, 530, 530, 535, 557, 557, 557, 580, 580, 580, 581, 581, 581], "ζ = 1/2*": [76, 79, 112, 113, 117, 122, 126, 134, 139, 139, 146, 149, 150, 151, 158, 170, 179, 180, 180, 192, 192, 195, 195, 197, 200, 201, 205, 205, 205, 209, 213, 214, 215, 216, 225, 226, 227, 231, 232, 233, 235, 241, 246, 253, 255, 256, 259, 260, 265, 268, 275, 278, 280, 284, 285, 290, 292, 294, 301, 306, 308, 311, 315, 316, 318, 322, 345, 348, 352, 486, 488, 495, 496, 508, 524, 538, 543, 545, 552, 558, 560, 567, 568, 570, 575, 581, 582], "ζ = 1": [97, 97, 108, 108, 109, 117, 134, 134, 147, 147, 148, 148, 151, 160, 161, 163, 178, 184, 184, 189, 194, 195, 195, 196, 201, 203, 208, 212, 212, 215, 215, 217, 217, 217, 217, 228, 228, 229, 235, 237, 237, 240, 241, 246, 248, 248, 253, 259, 265, 265, 272, 272, 272, 283, 283, 291, 298, 298, 300, 300, 308, 308, 315, 315, 322, 324, 349, 349, 352, 483, 496, 496, 500, 503, 524, 532, 552, 552, 553, 560, 560, 566, 566, 569, 571, 571, 583]}, "(ζ, ζ, ζ)": {"ζ = 0": [0, 0, 0, 120, 120, 120, 133, 133, 133, 137, 137, 149, 149, 149, 171, 171, 171, 184, 184, 184, 186, 188, 188, 188, 189, 189, 191, 199, 199, 199, 212, 212, 212, 219, 219, 232, 232, 232, 232, 232, 232, 249, 260, 260, 260, 269, 276, 276, 276, 276, 276, 281, 281, 281, 288, 288, 288, 303, 305, 305, 305, 315, 315, 317, 317, 317, 341, 341, 341, 488, 488, 492, 492, 492, 530, 530, 530, 535, 557, 557, 557, 580, 580, 580, 581, 581, 581], "ζ = 1/4*": [48, 48, 92, 115, 115, 125, 128, 129, 129, 144, 144, 147, 147, 162, 164, 167, 167, 181, 181, 184, 192, 192, 192, 193, 195, 195, 196, 201, 201, 207, 213, 213, 213, 222, 222, 228, 228, 231, 231, 235, 235, 238, 257, 257, 260, 264, 264, 266, 274, 275, 275, 277, 280, 284, 284, 292, 292, 295, 304, 306, 306, 312, 312, 318, 318, 319, 343, 343, 349, 487, 487, 493, 493, 500, 530, 534, 536, 536, 554, 557, 557, 573, 573, 575, 579, 579, 584], "ζ = 1/2": [87, 87, 92, 92, 124, 126, 126, 130, 144, 144, 151, 151, 158, 161, 164, 167, 167, 174, 180, 180, 195, 195, 196, 196, 196, 198, 203, 208, 208, 210, 210, 211, 215, 222, 228, 228, 230, 230, 231, 232, 236, 236, 240, 250, 250, 260, 260, 261, 271, 271, 272, 272, 284, 285, 285, 286, 297, 297, 303, 306, 306, 311, 311, 318, 318, 320, 345, 345, 354, 487, 487, 495, 495, 513, 521, 542, 547, 547, 547, 555, 555, 566, 566, 573, 576, 576, 585]}}, "density_of_states": {"bin_width_cm-1": 40, "percent_of_modes": [0, 1, 5, 10, 12, 19, 13, 14, 5, 0, 0, 0, 6, 8, 7]}, "mean_frequency_cm-1": 289, "mean_frequency_by_element_cm-1": {"Ni": 223, "Al": 268, "B": 519}, "debye_temperature_of_the_mean_frequency_K": 554, "widest_gap_cm-1": 129, "branch_groups": [{"branches": 66, "range_cm-1": [0, 324], "kinetic_energy_percent": {"Ni": 87, "Al": 11}}, {"branches": 3, "range_cm-1": [341, 354], "kinetic_energy_percent": {"Al": 62, "Ni": 37}}, {"branches": 5, "range_cm-1": [483, 513], "kinetic_energy_percent": {"B": 89, "Ni": 11}}, {"branches": 13, "range_cm-1": [521, 585], "kinetic_energy_percent": {"B": 94}}], "zero_point_energy_meV_per_atom": 53.7, "vibrational_free_energy_meV_per_atom": {"50 K": 54, "100 K": 52, "200 K": 42, "298 K": 24, "600 K": -72, "1000 K": -255}, "vibrational_entropy_J_per_K_mol_atoms": {"50 K": 0.8, "100 K": 4.7, "200 K": 14.2, "298 K": 21.9, "600 K": 37.7, "1000 K": 50.0}, "isochoric_heat_capacity_J_per_K_mol_atoms": {"50 K": 2.5, "100 K": 9.4, "200 K": 17.5, "298 K": 20.9, "600 K": 23.8, "1000 K": 24.5}, "isochoric_specific_heat_at_298_K_J_per_g_K": 0.459, "mean_on_site_force_constant_N_per_m": {"Ni": 193, "Al": 123, "B": 177}, "rms_displacement_along_one_axis_at_298_K_Å": {"Ni": 0.065, "Al": 0.08, "B": 0.071}, "rms_displacement_along_one_axis_at_0_K_Å": {"Ni": 0.038, "Al": 0.052, "B": 0.057}}, "structure": {"cell": {"a": 10.381}, "sites": [["Ni", "32f", 0.3825, 0.3825, 0.3825], ["Ni", "48h", 0, 0.1691, 0.1691], ["Al", "4a", 0, 0, 0], ["Al", "8c", 0.25, 0.25, 0.25], ["B", "24e", 0.2741, 0, 0]], "relaxed_in": "r²SCAN", "starting_structure": "a calculated one from the Materials Project"}, "ground_state": {"method": "r²SCAN", "program": "dft", "energy_above_hull_meV_per_atom": 0, "magnetic_order": "none"}, "notes_on_the_results": {"notes": ["The zone's boundary is listed only where a wave doubles the cell. The softest mode there has 88% of its kinetic energy on Ni, and moves the atoms mostly across the wavevector."]}, "run_times": {"this_property": ["r²SCAN single point, 26 runs: from 18 s (29 atoms, 8×8×8 k-mesh) to 7.9 min (58 atoms, 256 k-points) on 16 vCPUs, summing to 2.3 h.", "phonopy, phonon spectrum and thermal properties from given force constants (29 atoms): 3 s on 4 vCPUs (Intel Xeon).", "phonopy, phonon density of states from given force constants (29 atoms): 2 s on 4 vCPUs (Intel Xeon).", "phonopy, phonon dispersion from given force constants (29 atoms): 1 s on 4 vCPUs (Intel Xeon).", "Together these used 37 vCPU-hours."]}}